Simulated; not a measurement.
{"material": "amorphous Sb₃₅Te₃₇Se₂₈", "family": "selector and phase-change alloys", "design": {"base": "Sb", "second": "Te", "second_percent": 37, "third": "Se", "third_percent": 28, "fourth": null, "fourth_percent": 0}, "nominal_atomic_percent": {"Sb": 35.0, "Se": 28.0, "Te": 37.0}, "method": "One cell of this glass, which learned potentials quenched from the melt and DFT then relaxed. One cell's values scatter about the glass's. The melts were cooled under a load, which was chosen to bring six trial glasses near their measured densities. So fast a quench leaves more disorder than a real glass has, and the composition may really crystallise or unmix. VASP then calculated the cells in r²SCAN+rVV10 at one k-point, without spin. A cell counts as relaxed if no force is over 0.15 eV/Å. A learned potential proposes how the ions follow a strain or a field, and directions in which it slides are pinned. That can leave one cell's modulus a fifth too high. The moduli are Voigt's averages, an upper bound. Neighbours are counted within 0.4 Å of the sum of their covalent radii but not across four-membered rings, and their means are over the atoms. The mean bond length averages each kind of bond's median. The formation energy is from the elements' crystals and molecules, whose runs had their own cutoff and k-meshes, with no correction. The electrons' responses are plain r²SCAN's. The spectrum is of independent electrons on a finer mesh, with the empty bands raised by HSE06's shift. Tauc's line is fitted where α is 100,000 to 400,000 per cm. The index is at 1550 nm, from that spectrum alone. The index leaves out the defects' absorption, below the Tauc gap or under 0.25 eV in r²SCAN. A nearly gapless cell's index can be a fifth from the others'.", "check_against_measurements": {"summary": "Against measurements on chalcogenide films and glasses, this method's mean error, and its root-mean-square error in a change, were: density 3% low and 4% (32 cases, and 1 with no value); Young's modulus 14% low and 20% (32 cases); index 7% high and 11% (18 cases); dielectric constant κ 4% high and 24% (8 cases, and 2 with no value); Tauc gap 22% low and 29% (27 cases). Over amorphous materials of all sorts, they were 1% high and 2% for 50 bond lengths, and 1% high and 13% for 53 coordination numbers. Between like materials the Tauc gap did no better than predicting no change. There were too few cases to judge dielectric constant κ. No formation energy or thermal conductivity was compared.", "properties": {"density": {"bar": "met", "least_change_taken_as_resolved": "10%"}, "Young's modulus": {"bar": "missed, with an error in a change of 20%, against a bar of 13% and 44% for predicting no change", "least_change_taken_as_resolved": "22%"}, "refractive index": {"bar": "missed, with an error in a change of 11%, against a bar of 3.5% and 22% for predicting no change", "least_change_taken_as_resolved": "13%"}, "mean bond length": {"bar": "missed, with an error in a change of 2.7% among films, against a bar of 2% and 22% for predicting no change", "least_change_taken_as_resolved": "4%"}, "mean coordination number": {"bar": "missed, with an error in a change of 13% (15% among films), against a bar of 10% and 69% for predicting no change", "least_change_taken_as_resolved": "17%"}}, "failed": {"Tauc gap, between like materials": "an error in a change of 29%, against a bar of 9% and 24% for predicting no change"}}, "atoms_in_the_cell": {"Sb": 36, "Se": 29, "Te": 38}, "density_g_per_cm3": 5.597, "youngs_modulus_gpa": 22.439, "mean_coordination": 2.505, "mean_bond_length_angstrom": 2.77, "formation_energy_ev_per_atom": -0.074, "bulk_modulus_gpa": 16.5, "shear_modulus_gpa": 8.811, "failures": [], "structure_from_the_learned_potential": {"cubic_cell_side_angstrom": 14.954, "positions_angstrom": {"Sb": [[5.429, 11.959, 4.996], [2.164, 3.123, 14.735], [0.17, 2.923, 7.504], [12.182, 1.416, 11.49], [1.907, 13.54, 5.122], [9.283, 14.617, 1.002], [10.856, 11.149, 10.264], [13.149, 0.417, 4.995], [8.369, 1.926, 8.136], [4.393, 8.66, 12.434], [4.353, 2.722, 8.53], [12.149, 3.876, 3.053], [13.14, 10.309, 5.547], [1.486, 10.215, 10.007], [8.679, 8.747, 12.527], [9.012, 11.298, 3.666], [5.584, 1.098, 0.672], [9.26, 4.827, 10.491], [6.847, 1.655, 11.884], [5.011, 5.956, 14.726], [8.753, 13.324, 6.458], [12.642, 13.342, 8.226], [13.531, 5.474, 14.863], [1.292, 6.255, 8.963], [13.329, 1.751, 0.324], [12.607, 9.653, 13.978], [9.023, 1.981, 4.143], [3.566, 12.815, 12.356], [5.23, 0.997, 4.859], [13.18, 12.648, 2.221], [1.267, 14.841, 10.201], [6.579, 11.702, 14.756], [0.433, 9.778, 1.436], [14.284, 6.347, 5.833], [6.98, 8.289, 5.352], [12.84, 7.561, 10.542]], "Se": [[3.188, 11.104, 5.959], [11.519, 1.053, 2.704], [6.886, 3.674, 10.157], [0.135, 3.854, 1.455], [11.397, 3.894, 0.478], [1.809, 14.678, 12.757], [7.427, 14.105, 13.999], [9.941, 4.483, 4.264], [13.616, 10.954, 8.063], [2.47, 5.576, 13.996], [11.584, 12.325, 5.081], [10.138, 0.652, 6.559], [12.902, 9.995, 2.328], [2.049, 10.683, 12.545], [14.872, 8.224, 14.351], [4.53, 8.505, 0.15], [10.324, 3.628, 8.454], [0.351, 7.001, 11.287], [14.658, 14.566, 7.195], [3.156, 1.431, 6.531], [3.855, 13.785, 3.423], [13.256, 10.008, 11.401], [0.316, 11.91, 3.819], [10.047, 11.8, 1.331], [7.051, 2.974, 5.73], [12.917, 2.817, 5.954], [0.202, 8.25, 7.291], [5.033, 2.707, 13.655], [13.846, 5.017, 8.427]], "Te": [[3.821, 8.265, 6.328], [12.665, 6.737, 2.335], [11.31, 6.953, 12.88], [4.093, 5.761, 2.807], [7.646, 14.109, 3.353], [10.019, 11.387, 12.933], [4.95, 0.415, 10.199], [9.711, 8.341, 4.108], [6.4, 10.159, 2.836], [13.758, 13.584, 10.853], [3.677, 8.52, 9.417], [8.426, 12.815, 9.336], [0.725, 1.1, 3.722], [2.179, 3.465, 10.097], [2.75, 12.635, 9.129], [4.805, 5.592, 6.724], [3.344, 8.446, 3.484], [0.547, 7.264, 3.147], [9.298, 0.224, 10.514], [7.104, 10.548, 7.016], [11.127, 8.395, 6.467], [1.588, 4.598, 5.685], [8.044, 2.431, 1.218], [9.913, 3.013, 12.517], [0.598, 14.819, 1.262], [11.675, 14.772, 13.744], [14.349, 12.018, 14.585], [6.863, 5.522, 3.284], [3.755, 2.732, 2.229], [14.349, 2.819, 12.726], [6.357, 10.698, 11.993], [8.111, 6.049, 0.833], [6.357, 6.561, 12.155], [9.448, 8.806, 9.654], [7.337, 6.401, 7.557], [8.808, 8.707, 0.69], [6.076, 14.29, 7.022], [3.9, 12.428, 0.219]]}}, "structure_relaxed_by_dft": {"cubic_cell_side_angstrom": 15.064, "positions_angstrom": {"Sb": [[5.086, 11.863, 5.024], [2.059, 3.181, 14.985], [0.607, 3.065, 7.365], [12.607, 1.297, 11.367], [1.58, 13.43, 5.533], [9.101, 0.001, 0.563], [10.815, 11.019, 10.28], [13.113, 0.529, 5.168], [8.592, 1.804, 8.073], [4.156, 8.776, 12.742], [4.675, 2.605, 8.385], [12.269, 3.649, 2.999], [13.615, 10.473, 5.31], [1.279, 10.918, 10.261], [8.252, 8.883, 12.57], [9.199, 11.66, 3.644], [5.476, 1.243, 0.332], [9.638, 4.86, 10.121], [7.071, 1.91, 11.928], [5.122, 5.855, 14.681], [8.686, 12.702, 6.803], [12.865, 13.309, 8.288], [13.598, 5.548, 14.964], [1.351, 6.551, 9.299], [13.5, 1.714, 0.258], [12.682, 9.738, 14.076], [8.999, 1.779, 4.129], [3.664, 13.173, 12.573], [5.235, 0.936, 4.665], [12.959, 12.616, 2.182], [1.022, 0.105, 10.577], [6.654, 12.141, 0.074], [0.46, 9.75, 1.496], [13.995, 6.332, 6.489], [7.204, 8.292, 5.592], [12.87, 7.288, 10.9]], "Se": [[3.049, 11.261, 6.457], [11.737, 1.02, 2.565], [7.188, 3.883, 10.09], [0.039, 3.702, 1.596], [11.601, 3.789, 0.295], [1.895, 15.02, 13.026], [7.428, 14.354, 13.693], [9.998, 4.191, 4.169], [14.603, 11.58, 7.54], [2.451, 5.683, 14.483], [11.783, 12.296, 5.046], [10.067, 0.435, 6.324], [13.024, 9.968, 2.317], [1.997, 11.179, 12.762], [14.956, 8.343, 14.45], [4.963, 8.408, 0.164], [10.489, 3.545, 8.06], [0.215, 6.628, 11.652], [14.267, 0.342, 7.669], [3.359, 1.314, 6.497], [3.544, 13.719, 3.772], [13.294, 9.834, 11.458], [0.344, 11.921, 3.811], [10.372, 12.059, 1.375], [7.026, 2.836, 5.587], [13.176, 3.09, 5.578], [14.826, 8.245, 8.056], [4.911, 2.784, 13.337], [14.064, 4.736, 8.633]], "Te": [[3.67, 8.341, 6.531], [12.925, 6.619, 2.498], [11.372, 6.81, 13.28], [4.394, 5.982, 2.884], [7.224, 13.895, 2.554], [9.956, 11.297, 12.93], [5.5, 0.416, 10.089], [9.957, 8.583, 4.776], [7.09, 9.868, 2.396], [13.79, 13.31, 10.978], [3.264, 8.887, 9.641], [8.464, 12.935, 9.639], [0.634, 0.918, 3.815], [2.325, 3.121, 9.839], [2.752, 13.229, 9.386], [4.598, 5.698, 6.946], [3.516, 8.562, 3.619], [0.622, 7.389, 3.198], [9.656, 0.367, 10.521], [6.839, 10.512, 7.361], [11.541, 8.555, 7.029], [1.578, 5.199, 5.797], [7.913, 2.56, 0.978], [10.431, 3.084, 12.161], [0.524, 14.845, 1.322], [11.695, 15.025, 13.703], [14.161, 12.219, 14.64], [7.168, 5.674, 3.194], [3.893, 2.779, 2.195], [14.652, 2.786, 12.838], [6.128, 10.776, 12.168], [8.354, 6.213, 0.744], [5.805, 6.602, 11.91], [9.262, 8.718, 9.895], [7.326, 6.305, 7.576], [9.248, 8.829, 0.985], [6.106, 13.99, 6.658], [3.94, 12.748, 0.348]]}}, "run_times": ["melt and quench on a learned NEP in LAMMPS, and an anneal on PET-MAD-S 1.6, 6 runs (97 to 103 atoms): 921 to 1,002 s each on 4 vCPUs (AMD EPYC).", "r²SCAN+rVV10 relaxation in VASP, 5 runs (97 to 103 atoms): 1,165 to 2,730 s each on 16 vCPUs (AMD EPYC, Intel Xeon).", "a step, with no result, 3 runs: 90 to 110 s each on 16 vCPUs (AMD EPYC, Intel Xeon).", "r²SCAN+rVV10 elastic constants in VASP, 5 runs (97 to 103 atoms): 890 to 1,659 s each on 16 vCPUs (AMD EPYC, Intel Xeon).", "HSE06 levels in VASP, 3 runs (97 to 103 atoms): 170 to 261 s each on 16 vCPUs (AMD EPYC, Intel Xeon).", "r²SCAN optical spectrum in VASP, 3 runs (97 to 103 atoms): 446 to 764 s each on 16 vCPUs (AMD EPYC, Intel Xeon)."]}